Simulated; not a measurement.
{"title": "HF splitting its H–F bond, from starts over Ti and O, on bare anatase TiO₂(101)", "sort": "an etchant's dissociation", "process": "chemical etching, by neutral molecules or atoms in a vacuum, with no ions, light or solvent", "equation": "the surface + HF(g) → F (on 1 Ti) + H (on 1 O)", "notation": "A star marks an atom that is bound to the rest of the solid, a dot a dangling bond, and (g) one molecule or atom in the gas.", "surface": "bare anatase TiO₂(101).", "molecules": ["HF, hydrogen fluoride"], "series": [{"series": "A molecule parts over two of the surface's atoms (the proton's relay: none; the surface: bare anatase TiO₂(101); the atoms to which its halves are drawn: Ti and O)", "what_changes": "the etchant", "here": "HF"}, {"series": "A molecule parts over two of the surface's atoms (the etchant: HF; the proton's relay: none; the atoms to which its halves are drawn: a cation and O)", "what_changes": "the surface and its site", "here": "bare anatase TiO₂(101); Ti and O"}, {"series": "A molecule parts over two of the surface's atoms (the etchant: HF; the proton's relay: none; the surface: bare anatase TiO₂(101); the atoms to which its halves are drawn: Ti and O; the earlier steps' gas: HF)", "what_changes": "the number of earlier steps on that atom", "here": "0"}], "method": {"slab": "The slab was cut from the bulk crystal, with 4 corrugated layers, of which the lowest is held. Its back is bare and relaxed. For this record DFT relaxed all but the 36 held atoms of the slab's 144 (Ti₄₈O₉₆), in a periodic cell of 11.33 by 10.25 Å at 90° (1.16 nm²) that is 27.5 Å high.", "dft": "Plane-wave PAW DFT, with a cutoff of 570 eV (around which the plane waves fade out), the Γ point alone, Gaussian smearing of 0.01 eV and a dipole correction. Each gas is one molecule in a box, at the same cutoff. Structures were converged on r²SCAN+rVV10's own forces, to 0.03 eV/Å unless a doubt says otherwise, by our optimiser, in which a learned potential only chooses the next point. Each energy is then a single point with a search for lower electronic states, magnetic ones included. The values in HSE06-D3(BJ), rev-vdW-DF2, RPBE and ωB97M-V are such single points on r²SCAN+rVV10's structures, and not those methods' own minima or saddles. RPBE has no dispersion term, so can put a state that dispersion binds, as it does a large adsorbed molecule, far too high.", "search": "Paths were searched with the potential PET-MAD (PET-MAD-S 1.6, learned from r²SCAN without spin), with D3(BJ) added. From 3 choices of reacting atoms it relaxed 98 poses with the bonds half made, tried to climb from 4 of them to saddles, and drove the bonds from 10 other starts, and found 14 paths, repeats included. The choices were of these sorts: over two bonded atoms; over two atoms that aren't bonded. 4 of the lowest paths were then tried in DFT. The record gives one that runs downhill from the gas if there is one, and otherwise the lowest, preferring those without side reactions. Each saddle has a negative curvature in DFT, and was followed down on both sides. A lower path, or another reaction altogether, may exist. Any barrier between the gas and the path's start wasn't searched for in DFT. Beside those counts, a second search from 23 new starts, with another learned potential, offered DFT two further paths.", "zero_point_terms": "They are harmonic, from the vibrations of 11 atoms at and around the reacting bonds, with all the others held.", "warnings": "The optimiser's points go through the program's interface for dynamics, which can warn of a trajectory's energy whenever the search jumps to an unrelated structure. A real change of electronic state at a given structure shows against its single point, and is then listed as a doubt."}, "known_errors": ["This sort of step hasn't been checked against measurements. Where 17 saddles from the same search were set against experiments, mostly for small molecules on silicon and metals, r²SCAN+rVV10's energy from the gas was off by 0.38 eV on average (70% of their mean size), and too low in 16.", "In a random 44 steps with a whole barrier, a harder search from another seed moved that by a mean 0.04 eV (3%), and lowered no highest saddle by over 0.05 eV, but in two it found only a barrier 0.3 or 0.5 eV (5 or 48%) higher. Of eight with a partial or stray path, it lowered one by 1.05 eV (75% of those barriers' mean). Of 11 with no barrier, it gave a saddle in one. ", "Energies are electronic ones, extrapolated to no smearing, with no zero-point, thermal or entropy terms and no spin–orbit coupling. They hold for this slab and coverage, and the slab's size wasn't varied for this case."], "reacting_bonds": {"mechanism_searched": "The molecule's F is drawn towards Ti, but may end elsewhere. Its H is drawn towards O, but may end elsewhere.", "site_and_mechanism": "over two atoms that aren't bonded", "bonds_to_break": ["F145–H146"], "pairs_that_the_search_drew_together": ["Ti133–F145", "O141–H146"]}, "outcome": "One saddle was found on the path.", "values": [{"quantity": "barrier", "definition": "The energy of the saddle less that of the path's start.", "eV": {"r²SCAN+rVV10": 0.15, "HSE06-D3(BJ)": 0.24, "rev-vdW-DF2": 0.12, "RPBE": 0.2, "ωB97M-V": 0.26}, "agreement": "The slab's 4 methods with dispersion span 0.14 eV, or 93% of r²SCAN+rVV10's value.", "zero_point_term_to_add_eV": {"r²SCAN+rVV10": -0.11}}, {"quantity": "saddle's energy from the gas", "definition": "The energy of the saddle less that of the reactants apart. It's negative where the saddle lies below the gas's level.", "eV": {"r²SCAN+rVV10": -0.55, "HSE06-D3(BJ)": -0.32, "rev-vdW-DF2": -0.45, "RPBE": -0.01, "ωB97M-V": -0.36}, "agreement": "The slab's 4 methods with dispersion agree on the sign, and span 0.23 eV, or 42% of r²SCAN+rVV10's value.", "zero_point_term_to_add_eV": {"r²SCAN+rVV10": -0.03}}, {"quantity": "reverse barrier", "definition": "The energy of the saddle less that of the path's end.", "eV": {"r²SCAN+rVV10": 0.68, "HSE06-D3(BJ)": 0.76, "rev-vdW-DF2": 0.59, "RPBE": 0.67, "ωB97M-V": 0.82}, "agreement": "The slab's 4 methods with dispersion span 0.23 eV, or 34% of r²SCAN+rVV10's value.", "zero_point_term_to_add_eV": {"r²SCAN+rVV10": -0.12}}, {"quantity": "adsorption energy", "definition": "The energy of the path's start less that of the reactants apart. It's negative where the gas binds, before it reacts. Only places near the reacting sites were searched.", "eV": {"r²SCAN+rVV10": -0.7, "HSE06-D3(BJ)": -0.56, "rev-vdW-DF2": -0.57, "RPBE": -0.21, "ωB97M-V": -0.63}, "agreement": "The slab's 4 methods with dispersion agree on the sign, and span 0.14 eV, or 20% of r²SCAN+rVV10's value. RPBE, without dispersion, has the same sign as r²SCAN+rVV10.", "zero_point_term_to_add_eV": {"r²SCAN+rVV10": 0.07}}, {"quantity": "reaction energy", "definition": "The energy of the path's end less that of the reactants apart. It's negative where the step releases energy. The product is the minimum in which this path ends, and may not be the lowest.", "eV": {"r²SCAN+rVV10": -1.23, "HSE06-D3(BJ)": -1.08, "rev-vdW-DF2": -1.03, "RPBE": -0.68, "ωB97M-V": -1.18}, "agreement": "The slab's 4 methods with dispersion agree on the sign, and span 0.20 eV, or 16% of r²SCAN+rVV10's value. RPBE, without dispersion, has the same sign as r²SCAN+rVV10.", "zero_point_term_to_add_eV": {"r²SCAN+rVV10": 0.08}}], "rate_constants": {"about": "log₁₀ of rates in s⁻¹ over one saddle at one site, by harmonic transition-state theory. Each takes its method's energies, and r²SCAN+rVV10's quantum vibrations of the atoms that the zero-point terms cover, with those under 50 cm⁻¹ raised to that. The spread is that of the methods with dispersion. It isn't the whole error, since tunnelling, other paths, anharmonic motion and the other atoms' entropy are left out. None is given where a barrier is too low for the theory, or from a molecule that the method binds by under 3kT. They haven't been checked against measurements, and aren't rates of growth or etching.", "tables": [{"of": "From the gas over the saddle. It's for a free site and an ideal gas at 1 Torr, and holds while adsorbed molecules mostly desorb again. None is given where they would mostly fill the site.", "rates": [{"celsius": 600, "log10_per_second": {"r²SCAN+rVV10": null, "HSE06-D3(BJ)": 4.6, "rev-vdW-DF2": null, "RPBE": 2.8, "ωB97M-V": 4.9}}]}, {"of": "From the path's start over the saddle. The molecule can desorb instead, so this doesn't rank gases by how readily they react.", "rates": [{"celsius": 25, "log10_per_second": {"r²SCAN+rVV10": 11.5, "HSE06-D3(BJ)": 10.1, "rev-vdW-DF2": null, "RPBE": 10.7, "ωB97M-V": 9.6}}, {"celsius": 250, "log10_per_second": {"r²SCAN+rVV10": 11.8, "HSE06-D3(BJ)": 11.0, "rev-vdW-DF2": null, "RPBE": 11.4, "ωB97M-V": 10.7}}, {"celsius": 600, "log10_per_second": {"r²SCAN+rVV10": 12.0, "HSE06-D3(BJ)": 11.5, "rev-vdW-DF2": null, "RPBE": null, "ωB97M-V": 11.4}}]}, {"of": "Backwards from the path's end over the saddle.", "rates": [{"celsius": 25, "log10_per_second": {"r²SCAN+rVV10": 2.9, "HSE06-D3(BJ)": 1.4, "rev-vdW-DF2": 4.4, "RPBE": 3.0, "ωB97M-V": 0.5}, "spread_in_decades": 3.9}, {"celsius": 250, "log10_per_second": {"r²SCAN+rVV10": 6.9, "HSE06-D3(BJ)": 6.1, "rev-vdW-DF2": 7.8, "RPBE": 7.0, "ωB97M-V": 5.6}, "spread_in_decades": 2.2}, {"celsius": 600, "log10_per_second": {"r²SCAN+rVV10": 9.1, "HSE06-D3(BJ)": 8.6, "rev-vdW-DF2": 9.6, "RPBE": 9.1, "ωB97M-V": 8.3}, "spread_in_decades": 1.3}]}]}, "notes": ["A separate search over sites and conformers found no product of this equation alone that lies more than 0.05 eV below this path's.", "In the potential, 1 of the 14 paths that were found reached the product with no saddle."], "states": {"about": "All of these are r²SCAN+rVV10's, unless a key names another method. An atom's number is its place in the cell, and a bonded neighbour is any atom within about 1.3 times the sum of the covalent radii, which at a saddle can be a mere contact. Energies count from the surface before the step, with any arriving gas far away. An imaginary wavenumber is from DFT's curvature along a direction that the optimiser's model gave, so its size is a lower limit. Stiff vibrations are the harmonic ones above 1300 cm⁻¹, of the atoms around the reacting bonds alone. A slab's gap and edges are those of the whole thin slab at its k-points, surface states and underside included, so they aren't the material's own. Where a molecule has no bound empty level, its LUMO is a state of its box. The dipole is the whole cell's, and is positive where its positive end is on top.", "in_order": [{"state": "the surface before the step", "is": "a minimum", "bonded_neighbours_Å": {"Ti133": "O109 1.77, O139 1.82, O127 1.97, O128 1.97, O123 2.03", "O141": "Ti135 1.82, Ti117 1.84"}, "bader_charges_e": {"Ti133": 2.29, "O141": -1.04}, "gap_eV": {"r²SCAN+rVV10": 2.89, "HSE06-D3(BJ)": 4.03}, "band_edges_from_the_vacuum_eV": {"r²SCAN+rVV10": {"highest_filled": -7.85, "lowest_empty": -4.96}, "HSE06-D3(BJ)": {"highest_filled": -8.58, "lowest_empty": -4.55}}, "dipole_e_Å": 0.0}, {"state": "the arriving gas", "is": "a molecule of HF", "lengths_Å": {"F145–H146": 0.92}, "stiff_vibrations_per_cm": [4095], "bonded_neighbours_Å": {"F145": "H146 0.92", "H146": "F145 0.92"}, "bader_charges_e": {"F145": -0.72, "H146": 0.72}, "homo_lumo_gap_eV": {"r²SCAN+rVV10": 9.73, "HSE06-D3(BJ)": 10.74}}, {"state": "the path's start", "is": "a minimum", "energy_eV": -0.7, "lengths_Å": {"F145–H146": 0.95, "Ti133–F145": 2.38, "O141–H146": 1.85}, "stiff_vibrations_per_cm": [3397], "bonded_neighbours_Å": {"Ti133": "O109 1.82, O139 1.82, O127 1.96, O128 1.97, O123 2.05, F145 2.38", "O141": "Ti135 1.85, Ti117 1.89", "F145": "H146 0.95, Ti133 2.38", "H146": "F145 0.95"}, "bader_charges_e": {"Ti133": 2.33, "O141": -1.12, "F145": -0.76, "H146": 0.75, "sum over the atoms from the gas": -0.02}, "gap_eV": {"r²SCAN+rVV10": 2.88, "HSE06-D3(BJ)": 4.02}, "dipole_e_Å": -0.03}, {"state": "the saddle", "is": "a saddle", "energy_eV": -0.55, "lengths_Å": {"F145–H146": 1.16, "Ti133–F145": 2.14, "O141–H146": 1.26}, "imaginary_wavenumber_per_cm": 773, "stiff_vibrations_per_cm": [1421], "bonded_neighbours_Å": {"Ti133": "O139 1.82, O109 1.90, O127 1.95, O128 1.97, O123 2.07, F145 2.14", "O141": "Ti135 1.91, Ti117 1.96", "F145": "H146 1.16, Ti133 2.14", "H146": "F145 1.16"}, "bader_charges_e": {"Ti133": 2.36, "O141": -1.19, "F145": -0.75, "H146": 0.69, "sum over the atoms from the gas": -0.06}, "gap_eV": {"r²SCAN+rVV10": 2.87, "HSE06-D3(BJ)": 4.01}, "dipole_e_Å": -0.08}, {"state": "the path's end", "is": "a minimum", "energy_eV": -1.23, "lengths_Å": {"F145–H146": 2.55, "Ti133–F145": 1.79, "O141–H146": 0.97}, "stiff_vibrations_per_cm": [3753], "bonded_neighbours_Å": {"Ti133": "F145 1.79, O139 1.82, O127 1.96, O128 2.01, O109 2.09, O123 2.12", "O141": "H146 0.97, Ti135 1.98, Ti117 2.07", "F145": "Ti133 1.79", "H146": "O141 0.97"}, "bader_charges_e": {"Ti133": 2.38, "O141": -1.23, "F145": -0.65, "H146": 0.63, "sum over the atoms from the gas": -0.02}, "gap_eV": {"r²SCAN+rVV10": 2.89, "HSE06-D3(BJ)": 4.02}, "dipole_e_Å": -0.05}]}, "structures": {"about": "Positions in Å of the reacting groups and the atoms that hold them, with the vacuum along +z. The minima and saddles are r²SCAN+rVV10's. The slab is periodic in its plane, so two bonded atoms may be printed a cell apart.", "the path's start": "O109 1.87 1.98 16.50; Ti117 3.77 -1.26 17.29; O123 1.88 -0.89 17.27; O127 -0.01 0.53 18.16; O128 3.80 0.54 18.08; Ti133 1.88 1.01 18.04; Ti135 3.75 -4.05 17.95; O139 1.90 2.64 18.86; O141 3.63 -2.40 18.79; F145 2.10 -0.40 19.94; H146 2.56 -1.20 19.70", "the saddle": "O109 1.86 2.00 16.55; Ti117 3.76 -1.18 17.19; O123 1.88 -0.83 17.15; O127 -0.01 0.52 18.19; O128 3.82 0.58 17.99; Ti133 1.89 0.98 18.16; Ti135 3.72 -4.00 17.96; O139 1.91 2.63 18.91; O141 3.50 -2.29 18.79; F145 2.21 -0.47 19.70; H146 2.80 -1.42 19.37", "the path's end": "O109 1.87 2.02 16.53; Ti117 3.73 -1.16 17.21; O123 1.88 -0.88 17.33; O127 -0.04 0.55 18.13; O128 3.80 0.57 18.04; Ti133 1.86 0.98 18.34; Ti135 3.75 -4.14 17.87; O139 1.88 2.71 18.90; O141 3.67 -2.43 18.85; F145 1.97 0.14 19.92; H146 3.01 -2.16 19.51"}, "run_times": ["search for the step's paths with the learned potential PET-MAD and D3(BJ) (146 atoms): 1,596 s on 16 vCPUs (AMD EPYC).", "starts for a second search with the learned potential PET-MAD and D3(BJ) (146 atoms): 442 s on 8 vCPUs (AMD EPYC).", "searches for saddles and their ends with a learned potential, and not DFT (146 atoms): 12 s on one shared H100.", "single points on a second search's paths with the learned potential PET-MAD and D3(BJ) (146 atoms): 160 s on 4 vCPUs (AMD EPYC).", "r²SCAN+rVV10 relaxation, with the learned potential PET-MAD choosing the steps, 5 runs (144 to 146 atoms): 62 to 151 s each on 16 vCPUs (AMD EPYC).", "r²SCAN+rVV10 single point, with a search for lower electronic states, 8 runs (144 to 146 atoms): 103 to 235 s each on 16 vCPUs (AMD EPYC, Intel Xeon).", "r²SCAN+rVV10 relaxation of a molecule in the DFT code, with the learned potential PET-MAD choosing the steps (2 atoms): 11 s on 8 vCPUs (AMD EPYC).", "r²SCAN+rVV10 single point of a molecule in the DFT code, with a search for lower electronic states (2 atoms): 17 s on 8 vCPUs (AMD EPYC).", "r²SCAN+rVV10 search for saddles and their ends in the DFT code, with the learned potential PET-MAD choosing the steps (146 atoms): 797 s on 16 vCPUs (AMD EPYC).", "search for the lowest product with the learned potential PET-MAD and D3(BJ) (146 atoms): 590 s on 16 vCPUs (AMD EPYC).", "rev-vdW-DF2 single point of a molecule in the DFT code, with a search for lower electronic states (2 atoms): 9 s on 8 vCPUs (AMD EPYC).", "RPBE single point of a molecule in the DFT code, with a search for lower electronic states (2 atoms): 6 s on 8 vCPUs (AMD EPYC).", "HSE06-D3(BJ) single point of a molecule in the DFT code, with a search for lower electronic states (2 atoms): 12 s on 8 vCPUs (AMD EPYC).", "ωB97M-V single point of a molecule in the DFT code, with a search for lower electronic states (2 atoms): 30 s on 8 vCPUs (AMD EPYC).", "rev-vdW-DF2 single point, with a search for lower electronic states (144 atoms): 83 s on 16 vCPUs (AMD EPYC).", "RPBE single point, with a search for lower electronic states (144 atoms): 94 s on 16 vCPUs (AMD EPYC).", "HSE06-D3(BJ) single point, with a search for lower electronic states (144 atoms): 25 s on one H200.", "ωB97M-V single point, with a search for lower electronic states (144 atoms): 35 s on one H200.", "rev-vdW-DF2 single points on 3 structures in the DFT code, with a search for lower electronic states (146 atoms): 215 s on 16 vCPUs (AMD EPYC).", "RPBE single points on 3 structures in the DFT code, with a search for lower electronic states (146 atoms): 140 s on 16 vCPUs (AMD EPYC).", "HSE06-D3(BJ) single points on 3 structures in the DFT code, with a search for lower electronic states (146 atoms): 51 s on one H200.", "ωB97M-V single points on 3 structures in the DFT code, with a search for lower electronic states (146 atoms): 114 s on one H200.", "r²SCAN+rVV10 force constants by finite differences in the DFT code, 4 runs (144 to 146 atoms): 528 to 756 s each on 16 vCPUs (AMD EPYC).", "r²SCAN+rVV10 force constants by finite differences in the DFT code (2 atoms): 25 s on 8 vCPUs (AMD EPYC)."]}